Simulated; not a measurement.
{"subject": "β-Ga₂O₃ with Si on 4.17% of the Ga sites (1.6×10²¹ cm⁻³)", "series": ["Dopants on 4.17% of the Ga sites of β-Ga₂O₃ (1.6×10²¹ cm⁻³)", "Si on Ga in β-Ga₂O₃"], "host": {"name": "β-Ga₂O₃", "space_group": "C2/m", "conventional_vectors_ang": {"a": [12.256, 0.0, 0.005], "b": [0.0, 3.04, 0.0], "c": [-1.389, 0.0, 5.641]}, "about": "Its lattice was relaxed beforehand in our DFT code, with r²SCAN.", "conduction_edge_at": "Γ", "valence_edge_at": "a point 0.70 Å⁻¹ from Γ"}, "cell": {"about": "One neutral dopant in a periodic cell with the undoped lattice, so the dopants form an ordered array, all of them substitutional, with no pairs, clusters or compensating defects. It doesn't show whether so much can be dissolved, or how much of it would be active in a real sample. In particular, one neutral dopant can't form a negative DX centre by taking another's electron.", "formula": "Ga23O36Si", "nearest_dopants_apart_ang": 8.7, "vectors_ang": [[4.74, 4.56, 5.643], [-4.74, 4.56, -5.643], [-7.517, 4.56, 5.638]]}, "structure": {"method": "r²SCAN in VASP 6.6.1 (our patched build), on a k-mesh of 3×3×3, through Γ, with our own optimiser. PBEsol first relaxed 12 starts with no symmetry in a cell of 60 atoms: the dopant on each of the 2 distinct sites, and on the best one or two, with its neighbours moved out or in, with a bond broken in either of two ways, and shaken. r²SCAN then relaxed the lowest few there, each with the symmetry that it nearly had, and the best once more with no symmetry and a bond stretched. A form with less symmetry is taken only if it's lower by about 0.03 eV. In r²SCAN, a dopant whose valence differs from the replaced atom's began with a moment, and unless one is given lost it, or was lower without it. A hybrid's own relaxation, which wasn't run, might trap a carrier that this leaves free.", "site": "Ga 4i, beside 4 O", "point_group": "m", "keeps_the_site's_symmetry": true, "dopant's_move_ang": 0.02, "bonds_ang": ["O 1.650", "O 1.656", "O 1.656", "O 1.661"], "the_replaced_atom's_bonds_ang": ["O 1.836", "O 1.841", "O 1.841", "O 1.869"], "atoms_near_the_dopant_ang": ["Si 0.000 0.000 0.000", "O 0.427 0.000 1.593", "O -0.895 1.369 -0.260", "O -0.895 -1.369 -0.260", "O 1.220 0.000 -1.128", "Ga 0.022 3.021 -0.017", "Ga 0.022 -3.021 -0.017", "Ga 3.220 0.000 -0.595", "O 2.870 1.530 0.539", "O 2.870 -1.530 0.539", "Ga 0.109 1.535 2.919", "Ga 0.109 -1.535 2.919", "O -3.261 0.000 0.526", "Ga -2.918 -1.501 -0.640", "Ga -2.918 1.502 -0.640", "O -2.729 0.000 -2.025", "O -0.393 -1.517 -3.021", "O -0.393 1.517 -3.021", "Ga 1.508 1.551 -2.735", "Ga 1.508 -1.550 -2.735", "O -1.793 -1.521 2.584", "O -1.793 1.521 2.584", "O 0.472 3.033 1.756", "O 0.472 -3.033 1.756", "O 1.336 3.031 -1.333", "O 1.336 -3.031 -1.333", "Ga -1.393 0.000 -3.341", "Ga -2.799 0.000 2.307", "O 3.361 1.488 -2.015", "O 3.361 -1.488 -2.015"], "other_forms": [{"energy_over_it_eV": 0.78, "site": "Ga 4i, beside 6 O", "point_group": "m", "keeps_the_site's_symmetry": true, "dopant's_move_ang": 0.04, "bonds_ang": ["O 1.782", "O 1.782", "O 1.797", "O 1.853", "O 1.889", "O 1.889"]}]}, "lattice_strain": {"method": "r²SCAN in VASP 6.6.1 (our patched build): the doped cell's stress, less the undoped cell's and corrected for the plane waves' cutoff and the forces left on its atoms, over the host's stiffness. This is the strain that would free the cell, to first order, averaged over the dopant's orientations. It includes the free carriers' own effect. The bands below are at the undoped lattice, and the gap's further change is the undoped host's under this strain, in r²SCAN.", "known_error": "Against measured lattices, for 17 dopants in Si, Ge, diamond, GaAs, GaSb and two oxides, the median error in the strain over the dopants' density was 0.25 Å³, or 9%, with every sign right, which passed our check. In those oxides, Nb's in SrTiO₃ was 1% too large, and Sn's in In₂O₃ 37% too small. It has no layered host.", "mean_linear_strain_percent": 0.11, "by_axis_percent": {"along a": 0.451, "along b": -0.078, "normal to a and b": -0.044}, "linear_strain_over_the_dopants'_density_ang3": 0.69, "gap's_further_change_eV": -0.026}, "bands": {"method": "Each method is a self-consistent run in VASP 6.6.1 (our patched build) on the structure above, with a Gaussian smearing of 0.08 eV and no spin–orbit coupling. Our own script unfolds its orbitals by projecting them on the host's Bloch states. A doped cell's band edge is where most of the weight of the host's edge state has gone, so the dopant's own states may lie in the gap beyond it. Where the dopant splits degenerate states, an edge or valley is the mean of those that fold onto one k-point of the cell. Changes are from the same cell with no dopant, and an edge's own shift is against the mean potential at the cores of the host's atoms beyond the dopant's neighbours. A share on an atom is that of the weight within all the atoms' spheres. Carriers count as free where over half of their orbital (or 35%, if that gives a whole number of them) lies on the host's few states nearest the edge, or nearly all on its nearest dozen, and the edge itself holds some. Two filled orbitals that share one such state evenly count as one. The plane waves reach 430 eV, with the PAW files Ga_d_GW, O_GW and Si_GW. The undoped host's Fermi surface for that many carriers comes from fine k-meshes of its primitive cell, in the same method, at 0 K, and gives the rigid bands' values. The unfolded band's shift and slope at one pair of k-points then give the values with the dopant, and those with the same carriers in a uniform background in its place. Those points lie away from the array's Bragg planes, on HSE06's surface for the nearest of 0.5, 1, 2 or 3 carriers in the cell. An ordered array also slows an orbital just by mixing in the host's states that it folds nearby, as a random alloy wouldn't. So the slope is divided by that which the same mixture of up to 14 of the nearest would have in the rigid bands. The Fermi level and the edges keep the array's repulsion between those states, except among nearly level ones, whose mean is taken. The optical mass is ne²/ε₀ωp², with ωp unscreened, so a measured plasma edge lies lower by about √ε∞. It has no enhancement by phonons. None of these functionals has the carriers' dynamical screening, which narrows a real doped crystal's gap, and only the hybrid has part of their exchange. The absorption edge is the lowest vertical transition that the carriers don't block, whether or not it's allowed, with no excitons or band tails. The band that holds no carriers is taken to shift as its edge does. The array folds host states near the conduction edge onto each other, and the dopant's self-consistent potential mixes them. The scattering potential is the root-mean-square matrix element between those that first become nearly level, about 1.21 eV from the edge and 0.67 Å⁻¹ apart, times the cell's volume. Where a second band is nearly level at the same wavevector, the mean includes the element with it too, which may be zero by symmetry. In the Born approximation the rate of scattering between them goes as its square. It isn't a mobility, and says nothing of scattering between other states. It's left out where the dopant mixes them strongly with further levels.", "known_error": "The masses missed our check against measured plasma energies: for 10 pairs of host and dopant, HSE06's median error was 32%, and the meta-GGAs' 19 to 34%. In HSE06, Mo in In₂O₃ got no mass, and counts as a miss. P in Ge was within 1%, Sn in In₂O₃ about 10% too light, C in GaAs 45% too heavy, and Nb in SrTiO₃ 65% too light. Two labs' masses for Al in ZnO themselves differ by a factor of 1.8. The rise of the absorption edge, or of the Fermi level over the valence edge, missed our check: for 10 donors in oxides and GaN, HSE06's was always above the measured one, by a median of 0.24 eV, or 82%, and the meta-GGAs' by 0.23 to 0.29 eV. It had the right order in 39 of the 41 pairs of one lab's samples that differ by over 0.05 eV. The gap's narrowing by carriers missed our check: for Si in β-Ga₂O₃ and Zn in GaAs, HSE06 gave only about 12% of that inferred from measurements, and the meta-GGAs about 5%. In our tests on F in ZnO and Al in Si, a cutoff of 620 eV with finer grids moved the meta-GGAs' change of gap, Fermi level and mass by at most 1%. For Al in 54 atoms of Si, a finer k-mesh moved HSE06's by 3%, 1% and under 1%. The array's shape matters. For 147 dopants in two shapes of cell, scaled to one concentration, r²SCAN's change of gap differed by a median of 0.012 eV (28% of it), and for one in ten by over 0.04 eV, or more than its own size. Between two shapes of cell, for 120 donors and acceptors in r²SCAN, the dopant's effect on the Fermi level differed by a median of 0.006 eV (2% of its depth), and for one in ten by over 0.04 eV (9%). Its effect on the mass differed by under 4% of the mass for nine in ten.", "HSE06, a screened hybrid": {"k_mesh": "2×2×2, shifted off Γ", "spin": "It was run without spin.", "outcome": "Each dopant gives 1 free electron to the host's conduction band, or 1.6×10²¹ cm⁻³.", "undoped_gap_eV": 4.149, "gap_change_eV": -0.167, "conduction_edge": {"shift_eV": -0.214, "weight_kept_percent": 99, "on_the_dopant_percent": 1.1}, "valence_edge": {"shift_eV": -0.047, "weight_kept_percent": 94, "on_the_dopant_percent": 0.1, "split_between": [{"shift_eV": -0.075, "weight_percent": 35}, {"shift_eV": -0.009, "weight_percent": 53}]}, "free_electrons": {"with_the_dopant": {"fermi_level_above_the_conduction_edge_eV": 1.414, "fermi_level_above_the_valence_edge_eV": 5.397, "absorption_edge's_rise_eV": 1.262, "optical_mass_in_electron_masses": 0.454, "unscreened_plasma_energy_eV": 2.19}, "undoped_in_a_uniform_background": {"gap_change_eV": -0.168, "fermi_level_above_the_conduction_edge_eV": 1.434, "absorption_edge's_rise_eV": 1.28, "optical_mass_in_electron_masses": 0.449, "unscreened_plasma_energy_eV": 2.21}, "undoped_with_rigid_bands": {"fermi_level_above_the_conduction_edge_eV": 1.371, "absorption_edge's_rise_eV": 1.385, "optical_mass_in_electron_masses": 0.465, "optical_mass_by_axis": {"along a": 0.481, "along b": 0.46, "normal to a and b": 0.456}, "unscreened_plasma_energy_eV": 2.17, "states_at_the_fermi_level_per_eV_cm3": 2.2e+21}}, "band_at_the_fermi_surface": {"slope_over_the_undoped_band's": 1.02, "with_only_the_seven_nearest_put_down_to_the_array": 1.02, "with_the_array's_own_slowing": 1.02, "weight_kept_percent": 98, "on_the_dopant_percent": 0.8, "mostly_in_its_shell": "s", "on_the_replaced_atom_when_undoped_percent": 2.0}, "scattering_potential_for_electrons_eV_ang3": 39.0}, "r²SCAN, a meta-GGA": {"k_mesh": "4×4×4, shifted off Γ", "spin": "It was run without spin.", "outcome": "Each dopant gives 1 free electron to the host's conduction band, or 1.6×10²¹ cm⁻³.", "undoped_gap_eV": 2.964, "gap_change_eV": -0.017, "conduction_edge": {"shift_eV": -0.063, "weight_kept_percent": 99, "on_the_dopant_percent": 1.1}, "valence_edge": {"shift_eV": -0.045, "weight_kept_percent": 94, "on_the_dopant_percent": 0.1, "split_between": [{"shift_eV": -0.229, "weight_percent": 8}, {"shift_eV": -0.057, "weight_percent": 37}, {"shift_eV": -0.007, "weight_percent": 49}]}, "free_electrons": {"with_the_dopant": {"fermi_level_above_the_conduction_edge_eV": 1.343, "fermi_level_above_the_valence_edge_eV": 4.29, "absorption_edge's_rise_eV": 1.331, "optical_mass_in_electron_masses": 0.489, "unscreened_plasma_energy_eV": 2.12}, "undoped_in_a_uniform_background": {"gap_change_eV": -0.02, "fermi_level_above_the_conduction_edge_eV": 1.364, "absorption_edge's_rise_eV": 1.349, "optical_mass_in_electron_masses": 0.483, "unscreened_plasma_energy_eV": 2.13}, "undoped_with_rigid_bands": {"fermi_level_above_the_conduction_edge_eV": 1.358, "absorption_edge's_rise_eV": 1.363, "optical_mass_in_electron_masses": 0.484, "optical_mass_by_axis": {"along a": 0.501, "along b": 0.479, "normal to a and b": 0.474}, "unscreened_plasma_energy_eV": 2.13, "states_at_the_fermi_level_per_eV_cm3": 2.3e+21}, "rigid_bands'_change_with_spin_orbit_coupling": {"fermi_level's_depth_eV": 0.0, "optical_mass_percent": 0}}, "band_at_the_fermi_surface": {"slope_over_the_undoped_band's": 0.99, "with_only_the_seven_nearest_put_down_to_the_array": 0.99, "with_the_array's_own_slowing": 0.98, "weight_kept_percent": 98, "on_the_dopant_percent": 0.8, "mostly_in_its_shell": "s", "on_the_replaced_atom_when_undoped_percent": 2.0}, "scattering_potential_for_electrons_eV_ang3": 34.0}, "TASK, a meta-GGA made for band gaps": {"k_mesh": "4×4×4, shifted off Γ", "spin": "It was run without spin.", "outcome": "Each dopant gives 1 free electron to the host's conduction band, or 1.6×10²¹ cm⁻³.", "undoped_gap_eV": 4.058, "gap_change_eV": -0.042, "conduction_edge": {"shift_eV": -0.087, "weight_kept_percent": 99, "on_the_dopant_percent": 1.0}, "valence_edge": {"shift_eV": -0.045, "weight_kept_percent": 93, "on_the_dopant_percent": 0.0, "split_between": [{"shift_eV": -0.244, "weight_percent": 7}, {"shift_eV": -0.065, "weight_percent": 33}, {"shift_eV": -0.007, "weight_percent": 53}]}, "free_electrons": {"with_the_dopant": {"fermi_level_above_the_conduction_edge_eV": 1.266, "fermi_level_above_the_valence_edge_eV": 5.282, "absorption_edge's_rise_eV": 1.231, "optical_mass_in_electron_masses": 0.497, "unscreened_plasma_energy_eV": 2.1}, "undoped_in_a_uniform_background": {"gap_change_eV": -0.056, "fermi_level_above_the_conduction_edge_eV": 1.288, "absorption_edge's_rise_eV": 1.239, "optical_mass_in_electron_masses": 0.489, "unscreened_plasma_energy_eV": 2.11}, "undoped_with_rigid_bands": {"fermi_level_above_the_conduction_edge_eV": 1.279, "absorption_edge's_rise_eV": 1.285, "optical_mass_in_electron_masses": 0.492, "optical_mass_by_axis": {"along a": 0.517, "along b": 0.482, "normal to a and b": 0.479}, "unscreened_plasma_energy_eV": 2.11, "states_at_the_fermi_level_per_eV_cm3": 2.4e+21}}, "band_at_the_fermi_surface": {"slope_over_the_undoped_band's": 0.99, "with_only_the_seven_nearest_put_down_to_the_array": 0.99, "with_the_array's_own_slowing": 0.98, "weight_kept_percent": 98, "on_the_dopant_percent": 0.7, "mostly_in_its_shell": "s", "on_the_replaced_atom_when_undoped_percent": 2.2}, "scattering_potential_for_electrons_eV_ang3": 38.0}, "LAK, a meta-GGA made for gaps and bonding": {"k_mesh": "4×4×4, shifted off Γ", "spin": "It was run without spin.", "outcome": "Each dopant gives 1 free electron to the host's conduction band, or 1.6×10²¹ cm⁻³.", "undoped_gap_eV": 3.243, "gap_change_eV": -0.016, "conduction_edge": {"shift_eV": -0.059, "weight_kept_percent": 99, "on_the_dopant_percent": 1.1}, "valence_edge": {"shift_eV": -0.043, "weight_kept_percent": 94, "on_the_dopant_percent": 0.1, "split_between": [{"shift_eV": -0.228, "weight_percent": 8}, {"shift_eV": -0.055, "weight_percent": 36}, {"shift_eV": -0.005, "weight_percent": 49}]}, "free_electrons": {"with_the_dopant": {"fermi_level_above_the_conduction_edge_eV": 1.324, "fermi_level_above_the_valence_edge_eV": 4.552, "absorption_edge's_rise_eV": 1.313, "optical_mass_in_electron_masses": 0.488, "unscreened_plasma_energy_eV": 2.12}, "undoped_in_a_uniform_background": {"gap_change_eV": -0.009, "fermi_level_above_the_conduction_edge_eV": 1.343, "absorption_edge's_rise_eV": 1.338, "optical_mass_in_electron_masses": 0.482, "unscreened_plasma_energy_eV": 2.13}, "undoped_with_rigid_bands": {"fermi_level_above_the_conduction_edge_eV": 1.339, "absorption_edge's_rise_eV": 1.343, "optical_mass_in_electron_masses": 0.483, "optical_mass_by_axis": {"along a": 0.498, "along b": 0.477, "normal to a and b": 0.475}, "unscreened_plasma_energy_eV": 2.13, "states_at_the_fermi_level_per_eV_cm3": 2.3e+21}}, "band_at_the_fermi_surface": {"slope_over_the_undoped_band's": 0.99, "with_only_the_seven_nearest_put_down_to_the_array": 0.99, "with_the_array's_own_slowing": 0.98, "weight_kept_percent": 98, "on_the_dopant_percent": 0.8, "mostly_in_its_shell": "s", "on_the_replaced_atom_when_undoped_percent": 2.1}, "scattering_potential_for_electrons_eV_ang3": 35.0}, "agreement": "The methods agree on the number of free carriers. At the undoped lattice the gap narrows in HSE06, r²SCAN, TASK and LAK. Against the rigid bands', the optical mass changes by no more than 8% in HSE06, r²SCAN, TASK and LAK."}, "repeat_in_a_second_code": {"method": "This case was drawn to be run in PBEsol in both VASP and Quantum ESPRESSO 7.5 (PseudoDojo's norm-conserving potentials, at 90 Ry), on the same structure and k-points. That tests the programs and potentials, and not the functional or our unfolding, since both take VASP's weights. Nor are these strains predictions, as the atoms aren't at rest in PBEsol.", "gap_change_eV": {"VASP": -0.012, "Quantum ESPRESSO": -0.01}, "conduction_band's_slope_over_the_undoped_one's": {"VASP": 0.991, "Quantum ESPRESSO": 0.991, "difference_percent": 0}, "scattering_potential_for_electrons_eV_ang3": {"VASP": 33, "Quantum ESPRESSO": 33, "difference_percent": 0}, "linear_strain_over_the_dopants'_density_ang3": {"VASP": 0.85, "Quantum ESPRESSO": 0.75, "difference_percent": -12}}, "run_times": ["PBEsol bands of the doped cell in Quantum ESPRESSO (60 atoms): 945 s on 32 vCPUs (Intel Xeon).", "PBEsol bands of the undoped cell in Quantum ESPRESSO (60 atoms): 692 s on 32 vCPUs (AMD EPYC)."]}